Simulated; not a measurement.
{"formula": "Ta2CoP", "space_group": "P2_1/m", "property": "Bader charges", "method": {"name": "r²SCAN, with Bader's analysis of the density", "program": "our DFT code", "known_error": "In our tests on over 100 crystals, our DFT code's and VASP's mean charges of an element differed by 0.01 e in the median, and by about 0.3 e at most, in perchlorates, where our DFT code's match a calculation with all the electrons."}, "notes": ["A Bader charge is not an oxidation state: in a salt it's usually smaller, and in an alloy it also counts how the atoms share the space.", "Our own script averages the atoms' charges, and gives any maximum of the density on a bond between two like atoms of a non-metal or metalloid to those atoms.", "Electrons between the atoms, as in an electride, count as an atom's unless the density has a maximum there.", "The values leave out spin–orbit coupling.", "The remaining notes are on the crystal's structure and ground state.", "r²SCAN puts the magnetic metals Cr, Fe and Co too low in energy beside many of their compounds, so one that has been made can seem unstable, most of all where that element is among its competing phases."], "caution": "The crystal's structure or ground state is in some doubt; see the notes after the results.", "structure": {"cell": {"a": 4.935, "b": 3.489, "c": 7.046, "beta": 110.25}, "sites": [["Ta", "2e", 0.2248, 0.25, 0.4257], ["Ta", "2e", 0.7273, 0.25, 0.9258], ["Co", "2e", 0.1456, 0.25, 0.7921], ["P", "2e", 0.6425, 0.25, 0.2869]], "relaxed_in": "r²SCAN", "starting_structure": "a calculated one, made by putting other elements into a structure from the Materials Project or the Crystallography Open Database and relaxing it with the learned potential PET-OMat"}, "values": {"mean_charges_e": {"Ta": 1.24, "Co": -1.03, "P": -1.45}, "mean_basin_volumes_Å3": {"Ta": 13.9, "Co": 13.3, "P": 15.9}}, "ground_state": {"method": "r²SCAN", "program": "our DFT code", "energy_above_hull_meV_per_atom": 21, "magnetic_order": "ferromagnetic", "kind_of_order_is_decided_in_this_method": false}, "notes_on_the_results": {"notes": ["The remaining notes are on the crystal's structure and ground state.", "The magnetic order is undecided, since the lowest states are too close to rank with confidence. DFT often gives a metal weak moments that the real one lacks, so this one's may not be real."]}, "run_times": {"this_property": ["Our DFT code, r²SCAN single point with Bader charges (8 atoms, 768 k-points, spin-polarised): 63 s on 16 vCPUs (AMD EPYC)."]}}